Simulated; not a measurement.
{"material": "amorphous Sc₀.₉Tb₀.₁O₁.₂₉N₀.₁₄ on GaN", "family": "amorphous insulators on GaN and silicon carbide", "design": {"channel": "GaN", "host": "Sc", "guest": "Tb", "share": 0.1, "nitrogen": 0.1}, "what": "one cell of amorphous Sc₀.₉Tb₀.₁O₁.₂₉N₀.₁₄", "formula": "Sc38Tb4N6O54", "method": "Quenched from the melt with the learned potential PET-MAD, which also gave the vibrations, and relaxed with its cell in r²SCAN (our DFT code). The gap with vibrations is from one snapshot, so its difference from the gap at rest is noisy. A gap is at Γ. It passes over one filled level for every 20 anions, and up to as many empty ones that are spread over fewer than ten atoms. The optical permittivity is from r²SCAN in VASP.", "check_against_measurements": {"summary": "Barriers for holes were compared with 18 photoemission values from three groups, mostly of simple oxides on GaN. A change of insulator within one group's values was 0.63 eV off, against 1.03 eV for predicting no change, but among the metal oxides alone it was hardly better than predicting no change. Barriers for electrons failed the same check (1.6 eV off, no better than no change), and oxynitrides, the interface's own dipole and the other properties are unchecked.", "properties": {"barrier for holes": {"bar": "missed, with an error in a change of 0.63 eV, where 0.5 was allowed and predicting no change gives 1.03", "least_change_taken_as_resolved": "0.65 eV"}}, "failed": {"barrier for electrons": "an error in a change of 1.63 eV, against a bar of 0.50 and 1.60 for predicting no change"}}, "known_limit": "Against 12 measured cases on GaN and SiC, ten of this method's conduction edges were within about 0.8 eV, as often high as low. MgO's was about 3 eV too low, and that of an oxide of Al and Ti 1.5 eV too high. So a change in the barrier for electrons between insulators was no better than predicting none. Where our DFT code holds a lanthanide's 4f shell in the core, it uses pslibrary's PAW files with an added f projector. That projector was set by agreement with VASP, so a repeat in VASP isn't wholly independent.", "caveats": ["The learned potential treated Tb as Y. DFT has Tb with its 4f shell in the core, so the edges leave out any 4f levels.", "By our own rule, a cell is partly crystallised if its cations' strongest Bragg peak is over half a perfect crystal's. Glassy ones have 0.15 to 0.4 of it, and some lie between.", "The hybrid's gaps of these glasses can miss those of real films by about 2 eV either way. Silica's is 9.9 eV against a measured 8.9 (Afanas'ev and Stesmans, 2000), and MgO's barriers on GaN are 2.3 eV for holes and 0.1 for electrons, against a measured 1.2 and 2.8 (Supardan and colleagues, 2019)."], "quench_ps": 14.7, "partly_crystallised": false, "gap_ev": {"r2scan": 3.74, "hse06": 4.715, "dielectric_dependent_pbe0": 5.241, "dielectric_dependent_pbe0_with_vibrations": 5.135}, "cations": {"Sc": {"anions_around": 5.553, "median_bond_angstrom": 2.111}, "Tb": {"anions_around": 7.5, "median_bond_angstrom": 2.41}}, "largest_force_left_ev_angstrom": 0.05, "structure_from_learned_potential": {"lattice_angstrom": [[11.021, 0.0, 0.0], [0.0, 11.021, 0.0], [0.0, 0.0, 11.021]], "sites_fractional": [["Sc", 0.8173, 0.3166, 0.2367], ["O", 0.397, 0.8829, 0.3984], ["Sc", 0.186, 0.9409, 0.0802], ["O", 0.0063, 0.4691, 0.6059], ["Sc", 0.5853, 0.6004, 0.149], ["O", 0.3631, 0.6867, 0.6131], ["N", 0.6428, 0.5377, 0.9835], ["O", 0.205, 0.9677, 0.6149], ["O", 0.9305, 0.8962, 0.5949], ["Sc", 0.3199, 0.0155, 0.7641], ["Sc", 0.4744, 0.4569, 0.9395], ["Sc", 0.93, 0.8932, 0.7797], ["O", 0.1531, 0.7384, 0.4969], ["O", 0.839, 0.3211, 0.7445], ["Sc", 0.5772, 0.9122, 0.7845], ["O", 0.6949, 0.2763, 0.0995], ["O", 0.2947, 0.8369, 0.8141], ["Sc", 0.5078, 0.9123, 0.0491], ["Sc", 0.5948, 0.1443, 0.4714], ["O", 0.3556, 0.556, 0.8351], ["O", 0.2472, 0.1473, 0.3968], ["O", 0.2232, 0.0655, 0.9159], ["Sc", 0.2805, 0.259, 0.5426], ["Tb", 0.994, 0.7989, 0.4065], ["Sc", 0.2056, 0.7803, 0.665], ["O", 0.8809, 0.0886, 0.058], ["Sc", 0.2276, 0.9701, 0.4159], ["Sc", 0.4225, 0.5237, 0.6717], ["O", 0.4717, 0.9587, 0.6472], ["O", 0.8858, 0.171, 0.5401], ["O", 0.0564, 0.731, 0.7562], ["O", 0.8567, 0.9097, 0.2807], ["N", 0.0305, 0.8988, 0.9742], ["O", 0.2015, 0.3608, 0.1312], ["Sc", 0.0161, 0.7052, 0.9471], ["Sc", 0.7966, 0.1415, 0.7168], ["O", 0.7045, 0.1925, 0.3341], ["Sc", 0.3544, 0.7129, 0.9288], ["Sc", 0.0399, 0.0684, 0.5984], ["Sc", 0.9236, 0.6048, 0.6988], ["Sc", 0.1785, 0.5625, 0.4368], ["O", 0.6992, 0.9879, 0.4619], ["Sc", 0.0598, 0.4342, 0.0104], ["N", 0.9049, 0.4243, 0.1065], ["O", 0.8462, 0.737, 0.8437], ["Sc", 0.9021, 0.58, 0.212], ["Sc", 0.75, 0.8428, 0.5785], ["Sc", 0.2613, 0.5315, 0.1601], ["Sc", 0.6763, 0.3981, 0.6564], ["O", 0.913, 0.7144, 0.0944], ["O", 0.4306, 0.2852, 0.0034], ["O", 0.7027, 0.9132, 0.0521], ["O", 0.4855, 0.0339, 0.8902], ["O", 0.5504, 0.0554, 0.1612], ["O", 0.0409, 0.0037, 0.4195], ["O", 0.1087, 0.2459, 0.6088], ["O", 0.1763, 0.1187, 0.1336], ["O", 0.3221, 0.4393, 0.5451], ["N", 0.9672, 0.0815, 0.773], ["O", 0.8353, 0.4412, 0.3781], ["O", 0.7473, 0.9576, 0.7376], ["O", 0.7538, 0.5428, 0.7321], ["Sc", 0.6791, 0.6657, 0.8469], ["Sc", 0.1408, 0.2358, 0.273], ["O", 0.3348, 0.8404, 0.0712], ["Sc", 0.8659, 0.0764, 0.3834], ["O", 0.5523, 0.449, 0.2497], ["O", 0.1487, 0.6021, 0.0325], ["Sc", 0.3491, 0.7746, 0.2609], ["Tb", 0.6587, 0.8722, 0.2909], ["O", 0.6286, 0.7569, 0.4499], ["O", 0.1871, 0.8733, 0.2595], ["Tb", 0.5284, 0.2505, 0.2017], ["O", 0.6332, 0.2095, 0.6326], ["O", 0.734, 0.6499, 0.2615], ["O", 0.6171, 0.7597, 0.6863], ["O", 0.3604, 0.1894, 0.6969], ["O", 0.5232, 0.7765, 0.1885], ["O", 0.4069, 0.5805, 0.0703], ["O", 0.4639, 0.2654, 0.4047], ["Sc", 0.7044, 0.1026, 0.0314], ["Sc", 0.4787, 0.8045, 0.5487], ["O", 0.8507, 0.6851, 0.5266], ["O", 0.0421, 0.6172, 0.3199], ["Tb", 0.7743, 0.3913, 0.9411], ["N", 0.3247, 0.5909, 0.3235], ["Sc", 0.9757, 0.3435, 0.4725], ["O", 0.099, 0.2815, 0.9124], ["Sc", 0.0267, 0.0962, 0.9412], ["Sc", 0.879, 0.8956, 0.0946], ["Sc", 0.4515, 0.4556, 0.4012], ["Sc", 0.7228, 0.5925, 0.4345], ["N", 0.5374, 0.398, 0.7716], ["O", 0.5303, 0.7788, 0.9139], ["O", 0.9791, 0.4976, 0.858], ["O", 0.5801, 0.5007, 0.5261], ["Sc", 0.0185, 0.3384, 0.7464], ["O", 0.1355, 0.3784, 0.3918], ["O", 0.9594, 0.2239, 0.3086], ["Sc", 0.2571, 0.2218, 0.0024], ["Sc", 0.5184, 0.2131, 0.7947], ["O", 0.6917, 0.1849, 0.8719]]}, "structure_after_r2scan": {"lattice_angstrom": [[10.745, 0.1, 0.162], [0.1, 11.139, 0.346], [0.162, 0.346, 10.95]], "sites_fractional": [["Sc", 0.7796, 0.3452, 0.2459], ["O", 0.4174, 0.8919, 0.3768], ["Sc", 0.1835, 0.935, 0.0852], ["O", 0.0317, 0.4702, 0.6008], ["Sc", 0.5798, 0.589, 0.1419], ["O", 0.3724, 0.6974, 0.5916], ["N", 0.6387, 0.5364, 0.9767], ["O", 0.2182, 0.9656, 0.5875], ["O", 0.9478, 0.9003, 0.583], ["Sc", 0.3218, 0.0259, 0.7544], ["Sc", 0.4689, 0.4587, 0.9327], ["Sc", 0.9363, 0.889, 0.7771], ["O", 0.1256, 0.7003, 0.5322], ["O", 0.8605, 0.316, 0.735], ["Sc", 0.5776, 0.9161, 0.7706], ["O", 0.6737, 0.2864, 0.1117], ["O", 0.3264, 0.8461, 0.7899], ["Sc", 0.5088, 0.9173, 0.0392], ["Sc", 0.5732, 0.133, 0.5129], ["O", 0.3581, 0.5751, 0.827], ["O", 0.29, 0.1598, 0.3588], ["O", 0.2299, 0.0555, 0.9193], ["Sc", 0.2849, 0.2689, 0.5245], ["Tb", 0.0083, 0.7985, 0.4027], ["Sc", 0.2169, 0.7826, 0.6579], ["O", 0.8793, 0.091, 0.0573], ["Sc", 0.2471, 0.9902, 0.3947], ["Sc", 0.4265, 0.5306, 0.6637], ["O", 0.4871, 0.982, 0.6196], ["O", 0.8818, 0.1586, 0.5442], ["O", 0.0737, 0.7392, 0.7739], ["O", 0.8545, 0.9177, 0.292], ["N", 0.0319, 0.8913, 0.9839], ["O", 0.2067, 0.3424, 0.1313], ["Sc", 0.0101, 0.7043, 0.9565], ["Sc", 0.804, 0.1415, 0.727], ["O", 0.677, 0.1837, 0.3361], ["Sc", 0.3713, 0.723, 0.9212], ["Sc", 0.0458, 0.0653, 0.5883], ["Sc", 0.9499, 0.6094, 0.692], ["Sc", 0.1568, 0.5425, 0.4536], ["O", 0.6938, 0.9916, 0.4692], ["Sc", 0.0632, 0.4211, 0.0147], ["N", 0.8997, 0.4147, 0.1036], ["O", 0.8518, 0.7298, 0.8404], ["Sc", 0.9199, 0.5753, 0.193], ["Sc", 0.7625, 0.8456, 0.5695], ["Sc", 0.2737, 0.5096, 0.1736], ["Sc", 0.6958, 0.401, 0.642], ["O", 0.8818, 0.721, 0.097], ["O", 0.4242, 0.2812, 0.9693], ["O", 0.6955, 0.9315, 0.0732], ["O", 0.4871, 0.0344, 0.8757], ["O", 0.519, 0.0574, 0.155], ["O", 0.0618, 0.0545, 0.3957], ["O", 0.1111, 0.2371, 0.6067], ["O", 0.1605, 0.1048, 0.1374], ["O", 0.3143, 0.4463, 0.5491], ["N", 0.9792, 0.0675, 0.7714], ["O", 0.8012, 0.4177, 0.4747], ["O", 0.7545, 0.9558, 0.7353], ["O", 0.7721, 0.5369, 0.7316], ["Sc", 0.6845, 0.6606, 0.8333], ["Sc", 0.1221, 0.2212, 0.2762], ["O", 0.337, 0.836, 0.0689], ["Sc", 0.8519, 0.0885, 0.3827], ["O", 0.4808, 0.4357, 0.2263], ["O", 0.1095, 0.5836, 0.0773], ["Sc", 0.3535, 0.7655, 0.2591], ["Tb", 0.632, 0.9092, 0.2877], ["O", 0.646, 0.762, 0.4328], ["O", 0.1845, 0.8645, 0.2744], ["Tb", 0.4969, 0.2358, 0.2373], ["O", 0.6419, 0.2141, 0.6449], ["O", 0.7323, 0.5417, 0.262], ["O", 0.6192, 0.7658, 0.6764], ["O", 0.3682, 0.1935, 0.6824], ["O", 0.5363, 0.7652, 0.1898], ["O", 0.396, 0.5896, 0.0613], ["O", 0.4674, 0.282, 0.4379], ["Sc", 0.6969, 0.1212, 0.0465], ["Sc", 0.4929, 0.8149, 0.5366], ["O", 0.8586, 0.6909, 0.534], ["O", 0.008, 0.6108, 0.3411], ["Tb", 0.7764, 0.3914, 0.9327], ["N", 0.3087, 0.5943, 0.3271], ["Sc", 0.9645, 0.3279, 0.4895], ["O", 0.1045, 0.2709, 0.9132], ["Sc", 0.0296, 0.09, 0.9397], ["Sc", 0.8745, 0.9031, 0.106], ["Sc", 0.4476, 0.4697, 0.4044], ["Sc", 0.737, 0.5936, 0.4406], ["N", 0.5425, 0.4096, 0.7666], ["O", 0.5479, 0.7864, 0.9134], ["O", 0.9975, 0.4933, 0.8528], ["O", 0.5752, 0.5216, 0.5233], ["Sc", 0.0402, 0.3431, 0.7458], ["O", 0.1382, 0.3627, 0.3923], ["O", 0.9301, 0.2505, 0.3169], ["Sc", 0.2579, 0.2091, 0.0061], ["Sc", 0.5148, 0.2272, 0.8011], ["O", 0.6956, 0.1959, 0.8805]]}, "run_times": ["r²SCAN and HSE06 on the channel's crystal in our DFT code (4 atoms): 11 s on 16 vCPUs (Intel Xeon).", "melt, quench and vibrations of the glass with PET-MAD, 6 runs (102 atoms): 1,616 to 1,749 s each on 4 vCPUs (AMD EPYC).", "r²SCAN relaxation of the glass in our DFT code, 6 runs (102 atoms): 193 to 547 s each on 16 vCPUs (Intel Xeon).", "levels of the glass in our DFT code, once with HSE06 and twice with dielectric-dependent PBE0, 6 runs (102 atoms): 389 to 582 s each on 16 vCPUs (Intel Xeon).", "melt and quench of the insulator on the channel with PET-MAD, 10 runs (293 atoms): 1,023 to 1,816 s each on 16 vCPUs (AMD EPYC).", "r²SCAN relaxation of the stack in our DFT code, 10 runs (383 atoms): 546 to 1,021 s each on 16 vCPUs (Intel Xeon)."]}